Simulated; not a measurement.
{"formula": "MgFe2P2", "space_group": "I4/mmm", "property": "relaxed structure and formation energy", "method": {"name": "r²SCAN", "program": "dft", "known_error": "On magnetic metals in our tests, it missed measured formation enthalpies by 0.08 eV per atom and volumes by 2% on average. Its competing phases and elements may have used any of our builds. Put on one zero, their energies agreed within 0.13 meV per atom in nine of ten, but about one magnetic run in fifty ended in another state."}, "notes": ["A learned potential took the relaxation's first steps, and DFT finished it. No distortion of lower symmetry was looked for, except any that an order of spins or orbitals brings, so the crystal may be unstable against one.", "The hull is built from a list of measured and predicted phases of these elements, in the same method. Most of those were relaxed by a learned potential and then loosely by DFT, which in a few left the potential's cell as it was.", "In our tests the cohesive energies of 22 transition metals missed by 0.4 eV per atom on average, and a compound carries its elements' errors in proportion.", "The states at the Fermi level are averaged over about 0.1 eV.", "The formation energy is relative to hcp Mg, ferromagnetic bcc Fe and black P (measured enthalpies usually start from red P or else from white P, which lies higher).", "Our list of phases has no other structure of this formula, so none was compared.", "r²SCAN puts the magnetic metals Cr, Fe and Co too low in energy beside many of their compounds, so one that has been made can seem unstable, most of all where that element is among its competing phases. In our tests, the formation energies of CoSb, Co₂P, Zr₂Co, HfCo₂, FeGe, FeSi and Cr₃Si lay about 0.1 to 0.2 eV per atom above measured ones, but those of Pt's alloys with Cr or Fe (CrPt₃, FePt, FePt₃ and Fe₃Pt) lay about as far below.", "In square sheets of Fe in tetrahedra, r²SCAN gives moments that are too large, and often a gap. Real crystals with such sheets are mostly metals, with smaller moments or, as in FeSe and LiFeAs, no magnetic order.", "r²SCAN can give a metal moments that are too large, or that the real one lacks, and can choose the wrong order."], "caution": "Some of these results are doubtful; see the notes after them.", "values": {"formation_energy_eV_per_atom": -0.449, "energy_above_hull_meV_per_atom": 76, "cohesive_energy_eV_per_atom": 4.01, "band_gap_eV": 0.0, "states_at_fermi_level_per_eV_per_atom": 0.23, "unenhanced_sommerfeld_coefficient_mJ_per_K2_per_mol_of_atoms": 0.54, "density_g_per_cm3": 5.1, "volume_Å3_per_atom": 12.9, "magnetic_order": "antiferromagnetic", "kind_of_order_is_decided_in_this_method": true, "net_moment_μB_per_formula_unit": 0.0, "dimensions_of_bonding": 3, "is_polar": false, "nearest_neighbours_Å": {"Fe–P": 2.2, "Mg–P": 2.9}, "neighbours": {"Mg": "8 P at 2.90 Å [2 more P at 3.40 Å]", "Fe": "4 P at 2.20 Å and 4 Fe at 2.67 Å [FeP₄ tetrahedron, angles 105 to 118°]", "P": "4 Fe at 2.20 Å, 1 P at 2.26 Å and 4 Mg at 2.90 Å"}, "shortest_distances_of_other_pairs_Å": {"Mg–Fe": 2.95, "Mg–Mg": 3.78}, "lowest_mixture_of_other_formulas": [{"formula": "FeP", "space_group": "Pnma", "share_of_atoms": 0.4, "formation_energy_eV_per_atom": -0.45, "structure_is_from": "the Materials Project"}, {"formula": "Mg3P2", "space_group": "Ia-3", "share_of_atoms": 0.333, "formation_energy_eV_per_atom": -0.824, "structure_is_from": "the Materials Project"}, {"formula": "Fe3P", "space_group": "I-4", "share_of_atoms": 0.267, "formation_energy_eV_per_atom": -0.264, "structure_is_from": "the Materials Project"}], "energy_above_that_mixture_meV_per_atom": 76}, "structure": {"cell": {"a": 3.775, "c": 9.051}, "sites": [["Mg", "2a", 0, 0, 0], ["Fe", "4d", 0, 0.5, 0.25], ["P", "4e", 0, 0, 0.3754]], "relaxed_in": "r²SCAN", "before_relaxation": {"source": "a calculated one from the Alexandria database", "space_group": "I4/mmm", "cell": {"a": 3.804, "c": 8.948}, "sites": [["Mg", "2a", 0, 0, 0], ["Fe", "4d", 0, 0.5, 0.25], ["P", "4e", 0, 0, 0.3728]]}}, "notes_on_the_results": {"notes": ["Through its 8 P, Mg shares faces with 4 Mg, edges with 4 Mg and 8 Fe, and corners with 16 Fe. Through its 4 P, Fe shares edges with 4 Mg and 4 Fe, and corners with 8 Mg and 4 Fe (Fe–P–Fe 118°).", "The relaxed crystal is itself among the listed phases, one built by analogy with a form of CaFe₂P₂.", "In its magnetic order, a distortion strains the crystal by up to 1.3%, which is averaged out in the structure that is given.", "It has no gap, as the valence and conduction bands overlap, by at least 0.33 eV."]}, "run_times": {"relaxation_and_ground_state": ["The learned potential PET-OMat, first guess at the structure, which DFT may not use (5 atoms): 7 s on 4 vCPUs (Intel Xeon).", "r²SCAN single point, 20 runs: from 6 s (5 atoms, 512 k-points, light settings) to 62 s (5 atoms, 1,600 k-points, spin-polarised) on 4 vCPUs, summing to 5.5 min.", "r²SCAN single point, 3 runs (10 atoms, spin-polarised): from 7 s (256 k-points, light settings) to 12 s (672 k-points) on 16 vCPUs (AMD EPYC), summing to 26 s.", "r²SCAN relaxation, 5 runs (5 atoms): from 22 s (512 k-points, spin-polarised, 9 steps) to 32 s (600 k-points, 6 steps) on 4 vCPUs, summing to 2.3 min.", "r²SCAN relaxation, 5 runs: from 8 s (5 atoms, 1,600 k-points, 4 steps) to 14 s (5 atoms, 1,600 k-points, spin-polarised, 7 steps) on 16 vCPUs (AMD EPYC), summing to 60 s.", "r²SCAN single point with band energies, 3 runs (10 atoms, 672 k-points, spin-polarised): from 13 s (bands at 14 k-points) to 32 s (bands at 949 k-points) on 16 vCPUs (AMD EPYC), summing to 61 s.", "Together these used 71 vCPU-minutes."]}}